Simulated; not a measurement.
{"title": "H• breaking the Si–Si dimer bond of (*O)(*Si)(*SiH)SiH, on Si(100)-(2×1), with one H on each dimer atom", "sort": "a radical's attack on a dimer bond", "process": "chemical etching, by neutral molecules or atoms in a vacuum, with no ions, light or solvent", "equation": "(*O)(*Si)(*SiH)SiH + H(g) → (*O)(*Si)SiH₂ + *SiH•", "notation": "A star marks an atom that is bound to the rest of the solid, a dot a dangling bond, and (g) one molecule or atom in the gas.", "surface": "Si(100)-(2×1), with one H on each dimer atom. An O atom was put into one of the reacting atom's bonds to the solid.", "molecules": ["H, hydrogen atom"], "series": [{"series": "A radical breaks one of a surface atom's bonds (the etchant: H; the surface: Si(100)-(2×1), with one H on each dimer atom; the site: 1; the atom's end groups: H; the atom's bonds to the solid: 3; the atom that the radical attacks: the reacting one; the O atoms in its back bonds: 1; the kind of bond: one to the solid)", "what_changes": "the bond", "here": "to *SiH (a dimer bond)"}, {"series": "A radical breaks one of a surface atom's bonds (the etchant: H; the surface: Si(100)-(2×1), with one H on each dimer atom; the site: 1; the bond: to *SiH (a dimer bond); the atom's end groups: H; the atom's bonds to the solid: 3; the atom that the radical attacks: the reacting one)", "what_changes": "the O atoms in its back bonds", "here": "1"}], "method": {"slab": "The slab was cut from the bulk crystal, with 7 atomic layers and an H-capped back. The lowest 2 layers and their H are held. For this record DFT relaxed all but the 32 held atoms of the slab's 81 (Si₅₆H₂₄O), in a periodic cell of 10.87 by 10.87 Å at 90° (1.18 nm²) that is 25 Å high.", "dft": "Plane-wave PAW DFT, with a cutoff of 540 eV (around which the plane waves fade out), a 2×2 mesh of k-points shifted from Γ by 0.5 and 0.5 of a step, Gaussian smearing of 0.01 eV and a dipole correction. Each gas is one molecule in a box, at the same cutoff. Structures were converged on r²SCAN+rVV10's own forces, to 0.03 eV/Å unless a doubt says otherwise, by our optimiser, in which a learned potential only chooses the next point. Each energy is then a single point with a search for lower electronic states, magnetic ones included. The values in HSE06-D3(BJ), rev-vdW-DF2, RPBE and ωB97M-V are such single points on r²SCAN+rVV10's structures, and not those methods' own minima or saddles. RPBE has no dispersion term, so can put a state that dispersion binds, as it does a large adsorbed molecule, far too high.", "search": "Paths were searched with the potential PET-MAD (PET-MAD-S 1.6, learned from r²SCAN without spin), with D3(BJ) added. From 1 choice of reacting atoms it relaxed 80 poses with the bonds half made, tried to climb from 5 of them to saddles, and drove the bonds from 10 other starts, and found 7 paths, repeats included. The lowest paths, if any, were then tried in DFT. A lower path, or another reaction altogether, may exist. Any barrier between the gas and the path's start wasn't searched for in DFT. Beside those counts, a second search from 24 new starts, with another learned potential, offered DFT no further path. Paths that begin after some other reaction were refused. The lowest product was also sought by a second search, from new starts. Products with no other broken bond were also sought from every side of the bond. The searches for paths gave DFT none of this step. In a further try DFT led the etchant to the bond along 5 open lines, which PET-MAD had helped to choose. On a line, one of the etchant's atoms was held near points 0.2 Å apart while the rest relaxed roughly, and was then let go. Saddles were sought freely from the humps of any line that ended as asked. Of 5 starts, 2 gave the step's new bonds with no other change, and 3 took the etchant to another atom or bond. The path that is given came from that try.", "clusters": "A value “on a cluster” is the slab's in ωB97M-V, plus the named method's less ωB97M-V's on H13OSi6, which is cut from each structure around the reacting atoms, with H on its 10 cut bonds. A gas is its own cluster. Those runs are the DFT code's, all-electron and scalar-relativistic, with the functionals in x2c-TZVPPall with added diffuse functions, and with no counterpoise correction. CCSD(T) is on restricted Hartree–Fock orbitals, with a frozen core and frozen natural orbitals, in x2c-TZVPPall, and MP2 adds the step to x2c-QZVPPall with diffuse functions, without extrapolating. Whatever the cluster leaves out, such as most of a molecule's binding by dispersion, stays the hybrid's. As a test of the cut, the change from r²SCAN+rVV10 to ωB97M-V in the reaction energy differs by 0.01 eV between cluster and slab, or 1% of that value.", "zero_point_terms": "They are harmonic, from the vibrations of 9 atoms at and around the reacting bonds, with all the others held.", "warnings": "The optimiser's points go through the program's interface for dynamics, which can warn of a trajectory's energy whenever the search jumps to an unrelated structure. A real change of electronic state at a given structure shows against its single point, and is then listed as a doubt."}, "known_errors": ["For five abstractions of H from silanes and germane by H or Br atoms in the gas, whose measured activation energies are 0.03 to 0.22 eV, r²SCAN+rVV10 and HSE06-D3(BJ) gave no barrier, and CCSD(T) on r²SCAN+rVV10's paths was 67% too low, so all missed our mark. The highest step of one atom's removal didn't predict the measured activation energies of eight whole etches of Si and SiO₂, and missed our mark. Three of those, all by halogens or their atoms, had a stage for which no path to a stable product was found, and the other five were off by 0.8 eV on average (about 80%).", "In a random 44 steps with a whole barrier, a harder search from another seed moved that by a mean 0.04 eV (3%), and lowered no highest saddle by over 0.05 eV, but in two it found only a barrier 0.3 or 0.5 eV (5 or 48%) higher. Of eight with a partial or stray path, it lowered one by 1.05 eV (75% of those barriers' mean). Of 11 with no barrier, it gave a saddle in one. ", "Energies are electronic ones, extrapolated to no smearing, with no zero-point, thermal or entropy terms and no spin–orbit coupling. They hold for this slab and coverage, and the slab's size wasn't varied for this case."], "doubts": ["Semilocal DFT spreads an unpaired electron too widely, which usually lowers a radical's barriers, and can remove them.", "This is the flat monohydride, whereas a wafer that was last cleaned in HF is rougher and richer in H."], "reacting_bonds": {"mechanism_searched": "The radical binds to the reacting Si atom, and the bond parts. An attack on the bond's other atom is another step.", "site_and_mechanism": "directly", "bonds_to_form": ["Si49–H82"], "bonds_to_break": ["Si49–Si52"]}, "outcome": "No barrier was found along this path. DFT followed it to the reacted state. It starts 0.05 eV below the reactants apart, with the gas's nearest atom 2.4 Å from one of the surface's. The etchant was led in along one line, and was let go 1.7 Å from the atom at which it was aimed. From any point to a later one the energy rose by no more than 0.01 eV. A free etchant may well be drawn to another atom first.", "values": [{"quantity": "barrier from the path's start to its end", "definition": "No saddle was found, in r²SCAN+rVV10. The other methods didn't test that.", "eV": {"r²SCAN+rVV10": 0.0}}, {"quantity": "reaction energy", "definition": "The energy of the path's end less that of the reactants apart. It's negative where the step releases energy. The product is the minimum in which this path ends, and may not be the lowest.", "eV": {"r²SCAN+rVV10": -1.43, "CCSD(T) on a cluster": -1.37, "HSE06-D3(BJ)": -1.36, "rev-vdW-DF2": -1.47, "RPBE": -1.22, "ωB97M-V": -1.38}, "agreement": "The slab's 4 methods with dispersion agree on the sign, and span 0.11 eV, or 8% of r²SCAN+rVV10's value. RPBE, without dispersion, has the same sign as r²SCAN+rVV10.", "zero_point_term_to_add_eV": {"r²SCAN+rVV10": 0.18}}], "notes": ["A separate search over sites and conformers found no product of this equation alone that lies more than 0.05 eV below this path's."], "states": {"about": "All of these are r²SCAN+rVV10's, unless a key names another method. An atom's number is its place in the cell, and a bonded neighbour is any atom within about 1.3 times the sum of the covalent radii, which at a saddle can be a mere contact. Energies count from the surface before the step, with any arriving gas far away. Stiff vibrations are the harmonic ones above 1300 cm⁻¹, of the atoms around the reacting bonds alone. Bader's charges are left out where their basins were doubtful, and on a slab with covalent bonds between like atoms, where their signs can mislead. Löwdin's are on another scale, and are too positive by the electrons that their orbitals miss, as their mean shows. Atoms' moments are Hirshfeld's. A slab's gap and edges are those of the whole thin slab at its k-points, surface states and underside included, so they aren't the material's own. Those points omit Γ, so they can overstate even the slab's gap, and serve only to compare states. The dipole is the whole cell's, and is positive where its positive end is on top.", "in_order": [{"state": "the surface before the step", "is": "a minimum", "lengths_Å": {"Si49–Si52": 2.41}, "stiff_vibrations_per_cm": [2151, 2178], "bonded_neighbours_Å": {"Si49": "H73 1.49, O81 1.64, Si41 2.34, Si52 2.41", "Si52": "H76 1.49, Si44 2.35, Si43 2.37, Si49 2.41"}, "loewdin_charges_e": {"Si49": 0.73, "Si52": 0.1, "mean of all atoms": 0.04}, "gap_eV": {"r²SCAN+rVV10": 1.85, "HSE06-D3(BJ)": 2.28}, "band_edges_from_the_vacuum_eV": {"r²SCAN+rVV10": {"highest_filled": -5.33, "lowest_empty": -3.48}, "HSE06-D3(BJ)": {"highest_filled": -5.58, "lowest_empty": -3.29}}, "dipole_e_Å": 0.01}, {"state": "the arriving gas", "is": "an atom of H", "bonded_neighbours_Å": {"H82": "none"}, "loewdin_charges_e": {"H82": 0.0, "mean of all atoms": 0.0}, "moments_muB": {"molecule": 1.0, "H82": 1.0}}, {"state": "the path's start", "is": "no minimum, but the outer end of the line along which the etchant was led", "energy_eV": -0.05, "lengths_Å": {"Si49–H82": 3.47, "Si49–Si52": 2.41}}, {"state": "the path's end", "is": "a minimum", "energy_eV": -1.43, "lengths_Å": {"Si49–H82": 1.49, "Si49–Si52": 3.92}, "stiff_vibrations_per_cm": [2151, 2172, 2182], "bonded_neighbours_Å": {"Si49": "H73 1.49, H82 1.49, O81 1.63, Si41 2.31", "Si52": "H76 1.49, Si43 2.32, Si44 2.32", "H82": "Si49 1.49"}, "loewdin_charges_e": {"Si49": 0.84, "Si52": 0.13, "H82": -0.1, "mean of all atoms": 0.04}, "moments_muB": {"cell": 1.0, "Si52": 0.62}, "gap_eV": {"r²SCAN+rVV10": 1.36, "HSE06-D3(BJ)": 1.72}, "dipole_e_Å": 0.01}]}, "structures": {"about": "Positions in Å of the reacting groups and the atoms that hold them, with the vacuum along +z. The minima and saddles are r²SCAN+rVV10's. The slab is periodic in its plane, so two bonded atoms may be printed a cell apart.", "the path's start": "Si41 4.23 6.74 13.72; Si43 3.99 1.47 13.77; Si44 6.76 4.15 13.71; Si49 3.58 5.10 15.26; Si52 5.04 3.21 15.00; H73 3.69 5.60 16.66; H76 5.53 2.74 16.33; O81 2.00 4.74 15.00; H82 1.87 6.69 17.83", "the path's end": "Si41 4.20 6.82 13.68; Si43 4.00 1.39 13.74; Si44 6.76 4.13 13.74; Si49 3.07 5.91 15.49; Si52 5.37 2.77 15.01; H73 4.03 5.34 16.48; H76 6.07 2.08 16.13; O81 2.00 4.75 15.05; H82 2.34 7.02 16.15"}, "run_times": ["relaxations with the learned potential PET-MAD and D3(BJ) (81 atoms): 50 s on 8 vCPUs (Intel Xeon).", "r²SCAN+rVV10 relaxation, with the learned potential PET-MAD choosing the steps, 5 runs (81 to 82 atoms): 31 to 235 s each on 16 vCPUs (AMD EPYC).", "r²SCAN+rVV10 single point, with a search for lower electronic states, 9 runs (81 to 82 atoms): 103 to 329 s each on 16 vCPUs (AMD EPYC, Intel Xeon).", "search for the step's paths with the learned potential PET-MAD and D3(BJ), 2 runs (82 atoms): 216 to 759 s each on 16 vCPUs (AMD EPYC, Intel Xeon).", "starts for a second search with the learned potential PET-MAD and D3(BJ), 2 runs (82 atoms): 117 to 173 s each on 8 vCPUs (AMD EPYC).", "searches for saddles and their ends with a learned potential, and not DFT, 2 runs (82 atoms): 27 to 130 s each on one shared H100.", "r²SCAN+rVV10 relaxation of a molecule in the DFT code, with the learned potential PET-MAD choosing the steps (1 atoms): 45 s on 8 vCPUs (Intel Xeon).", "r²SCAN+rVV10 single point of a molecule in the DFT code, with a search for lower electronic states (1 atoms): 28 s on 8 vCPUs (AMD EPYC).", "r²SCAN+rVV10 search for saddles and their ends in the DFT code, with the learned potential PET-MAD choosing the steps, 2 runs (82 atoms): 395 to 1,738 s each on 16 vCPUs (AMD EPYC).", "search for the lowest product with the learned potential PET-MAD and D3(BJ) (82 atoms): 216 s on 16 vCPUs (AMD EPYC).", "rev-vdW-DF2 single point of a molecule in the DFT code, with a search for lower electronic states (1 atoms): 44 s on 8 vCPUs (Intel Xeon).", "RPBE single point of a molecule in the DFT code, with a search for lower electronic states (1 atoms): 71 s on 8 vCPUs (Intel Xeon).", "HSE06-D3(BJ) single point of a molecule in the DFT code, with a search for lower electronic states (1 atoms): 74 s on 8 vCPUs (Intel Xeon).", "ωB97M-V single point of a molecule in the DFT code, with a search for lower electronic states (1 atoms): 35 s on 8 vCPUs (AMD EPYC).", "rev-vdW-DF2 single point, with a search for lower electronic states, 4 runs (81 to 82 atoms): 31 to 136 s each on 16 vCPUs (AMD EPYC, AMD EPYC 9R45, Intel Xeon).", "RPBE single point, with a search for lower electronic states, 4 runs (81 to 82 atoms): 25 to 130 s each on 16 vCPUs (AMD EPYC, Intel Xeon).", "HSE06-D3(BJ) single point, with a search for lower electronic states (81 atoms): 14 s on one H200.", "ωB97M-V single point, with a search for lower electronic states (81 atoms): 44 s on one H200.", "HSE06-D3(BJ) single point, with a search for lower electronic states, 3 runs (82 atoms): 231 to 691 s each on 16 vCPUs (Intel Xeon).", "ωB97M-V single point, with a search for lower electronic states, 2 runs (82 atoms): 1,515 to 1,626 s each on 16 vCPUs (AMD EPYC, Intel Xeon).", "r²SCAN+rVV10 force constants by finite differences in the DFT code, 5 runs (81 to 82 atoms): 322 to 1,648 s each on 16 vCPUs (AMD EPYC, AMD EPYC 9755, Intel Xeon).", "r²SCAN+rVV10 force constants by finite differences in the DFT code (1 atoms): 167 s on 8 vCPUs (Intel Xeon).", "single points of a molecule or a capped cluster in HSE06-D3(BJ), ωB97M-V, r²SCAN+rVV10, in a triple-zeta basis, in the DFT code, 5 runs (1 to 26 atoms): 4 to 77 s each on 8 vCPUs (AMD EPYC, AMD EPYC 9755, Intel Xeon).", "CCSD(T) of a molecule or a capped cluster in a triple-zeta basis, with MP2 in a quadruple-zeta one, in the DFT code, 2 runs (25 to 26 atoms): 176 to 1,031 s each on 32 vCPUs (AMD EPYC 9755).", "CCSD(T) of a molecule or a capped cluster in a triple-zeta basis, with MP2 in a quadruple-zeta one, in the DFT code (1 atoms): 3 s on 8 vCPUs (AMD EPYC).", "search for open lines to the bond with the learned potential PET-MAD and D3(BJ) (82 atoms): 241 s on 16 vCPUs (AMD EPYC).", "r²SCAN+rVV10 search for a direct attack in the DFT code, with the learned potential PET-MAD choosing the steps, 5 runs (82 atoms): 526 to 1,471 s each on 16 vCPUs (AMD EPYC, Intel Xeon).", "first guesses at the step's saddles with the learned potential PET-MAD and D3(BJ) (82 atoms): 172 s on 16 vCPUs (AMD EPYC).", "relaxations with a learned potential, and not DFT (82 atoms): 24 s on one shared H100.", "checks of the proposed structures with the learned potential PET-MAD and D3(BJ) (82 atoms): 14 s on 8 vCPUs (AMD EPYC).", "search for an intact product with the learned potential PET-MAD and D3(BJ) (82 atoms): 432 s on 16 vCPUs (AMD EPYC).", "CCSD(T) of a molecule or a capped cluster in a triple-zeta basis, with MP2 in a quadruple-zeta one, in the DFT code, 2 runs (19 to 20 atoms): 82 to 179 s each on 16 vCPUs (AMD EPYC)."]}